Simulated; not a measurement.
{"formula": "BaSrPdO3", "space_group": "C2/m", "property": "electronic permittivity and Born charges", "method": {"name": "HSE06 perturbation theory, with the ions held, on the structure from r²SCAN", "program": "dft", "known_error": "In our tests of HSE06 on 19 crystals without moments, the electronic permittivity was typically 2% from the measured one, and at worst 35% too low."}, "notes": ["The indices and the reflectance, at normal incidence, hold well below the gap and above the vibrations, and the polarisability is by Clausius and Mossotti's relation. A single permittivity is a mean over directions, and the single index and the reflectance follow from the mean electronic permittivity. The principal indices are listed lowest first, and the birefringence is their spread.", "Tensors have x along a and y in the plane of a and b, and a Born tensor is that of the atom at its site's listed position, with a row for each direction of the field. An element's sites are numbered in the structure's order.", "The structure's stability wasn't tested in HSE06."], "caution": "Some of these results are doubtful; see the notes after them.", "structure": {"cell": {"a": 13.551, "b": 4.036, "c": 7.42, "beta": 105.82}, "sites": [["Ba", "4i", 0.1448, 0, 0.0749], ["Sr", "4i", 0.1473, 0, 0.5712], ["Pd", "4i", 0.4994, 0, 0.7402], ["O", "4i", 0.0005, 0, 0.7221], ["O", "4i", 0.3412, 0, 0.6598], ["O", "4i", 0.3433, 0, 0.1838]], "relaxed_in": "r²SCAN", "starting_structure": "a calculated one from the Alexandria database"}, "values": {"electronic_permittivity": 4.68, "refractive_index": 2.16, "principal_refractive_indices": [2.014, 2.218, 2.248], "birefringence": 0.234, "reflectance_below_the_gap": 0.135, "electronic_polarisability_Å3_per_formula_unit": 12.8, "electronic_permittivity_tensor": [[4.86, 0, 0.22], [0, 5.05, 0], [0.22, 0, 4.12]], "born_charges_e": [{"site": "Ba", "mean": 2.78, "tensor": [[2.93, 0, -0.02], [0, 2.58, 0], [-0.01, 0, 2.83]]}, {"site": "Sr", "mean": 2.62, "tensor": [[2.72, 0, 0.04], [0, 2.37, 0], [0.03, 0, 2.76]]}, {"site": "Pd", "mean": 1.57, "tensor": [[2.18, 0, 0.77], [0, 2.87, 0], [0.77, 0, -0.33]]}, {"site": "O1", "mean": -2.35, "tensor": [[-1.42, 0, 0.01], [0, -4.2, 0], [0.01, 0, -1.44]]}, {"site": "O2", "mean": -2.29, "tensor": [[-3.1, 0, -0.34], [0, -1.84, 0], [-0.42, 0, -1.94]]}, {"site": "O3", "mean": -2.32, "tensor": [[-3.31, 0, -0.46], [0, -1.77, 0], [-0.38, 0, -1.88]]}]}, "ground_state": {"method": "r²SCAN", "program": "dft", "energy_above_hull_meV_per_atom": 3, "magnetic_order": "none"}, "notes_on_the_results": {"notes": ["Where the gap without exact exchange is narrow or closed, as it is here, HSE06's electronic permittivity can be far off.", "The remaining notes are on the crystal's structure and ground state.", "In our tests on compounds of Rh, Ir, Pd, Pt or Au with oxygen or a halogen, so narrow a gap in r²SCAN was typically 45 to 65% narrower than HSE06's, which may itself be too wide."]}, "run_times": {"this_property": ["HSE06 single point (12 atoms, 60 k-points): 21 s on 16 vCPUs (AMD EPYC).", "HSE06 DFPT permittivity and Born charges with their ground state (12 atoms, 60 k-points, further k-points of its own for the field's response): 1.7 min on 32 vCPUs (AMD EPYC).", "Together these used 60 vCPU-minutes."]}}